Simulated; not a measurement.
{"formula": "C9H14CuF3O3S", "space_group": "P-1", "property": "electric field gradients and quadrupole couplings", "method": {"name": "r²SCAN+rVV10", "program": "dft", "known_error": "In our tests on 74 crystals, 83 quadrupole couplings of various elements lay typically 10% from the measured ones, and within 25% four times in five, though small ones can be far off."}, "notes": ["The gradients are for atoms at rest. Vzz is the tensor's principal value of largest size. A coupling is the size of eQVzz/h, for the isotope's tabulated quadrupole moment Q (Stone, IAEA, INDC(NDS)-0833, 2021). A site's number counts its element's sites in the structure's order.", "Our tests had no ²H. Where water or a CH₃, NH₃ or NH₄ group turns, a measured coupling is an average, and can be far smaller.", "The remaining notes are on the crystal's structure and ground state.", "r²SCAN binds monovalent Cu in oxides too weakly against divalent Cu and the metal, by about 0.1 eV for each Cu atom in our test against measurement. So it makes Cu₂O unstable against CuO and Cu, though the real one is stable.", "r²SCAN+rVV10 puts Cu's and Ag's filled d levels too high, so such a compound's gap is typically 0.6 to 1.1 eV too narrow, and can close."], "caution": "Some of these results are doubtful; see the notes after them.", "values": {"sites": {"Cu": {"Vzz_1e21_V_per_m2": -5.08, "asymmetry": 0.44, "Vzz_axis": "at 19° to its shortest bond (to C)", "isotope": "63Cu", "quadrupole_coupling_size_MHz": 27.0, "highest_NQR_line_MHz": 14.0}, "H1": {"Vzz_1e21_V_per_m2": 2.76, "asymmetry": 0.03, "isotope": "2H", "quadrupole_coupling_size_MHz": 0.191, "highest_NQR_line_MHz": 0.145}, "H2": {"Vzz_1e21_V_per_m2": 2.73, "asymmetry": 0.02, "isotope": "2H", "quadrupole_coupling_size_MHz": 0.189, "highest_NQR_line_MHz": 0.143}, "H3": {"Vzz_1e21_V_per_m2": 2.73, "asymmetry": 0.02, "isotope": "2H", "quadrupole_coupling_size_MHz": 0.189, "highest_NQR_line_MHz": 0.143}, "H4": {"Vzz_1e21_V_per_m2": 2.81, "asymmetry": 0.07, "isotope": "2H", "quadrupole_coupling_size_MHz": 0.194, "highest_NQR_line_MHz": 0.149}, "H5": {"Vzz_1e21_V_per_m2": 2.74, "asymmetry": 0.03, "isotope": "2H", "quadrupole_coupling_size_MHz": 0.189, "highest_NQR_line_MHz": 0.144}, "H6": {"Vzz_1e21_V_per_m2": 2.79, "asymmetry": 0.06, "isotope": "2H", "quadrupole_coupling_size_MHz": 0.193, "highest_NQR_line_MHz": 0.147}, "H7": {"Vzz_1e21_V_per_m2": 2.76, "asymmetry": 0.03, "isotope": "2H", "quadrupole_coupling_size_MHz": 0.191, "highest_NQR_line_MHz": 0.145}, "H8": {"Vzz_1e21_V_per_m2": 2.7, "asymmetry": 0.03, "isotope": "2H", "quadrupole_coupling_size_MHz": 0.186, "highest_NQR_line_MHz": 0.141}, "H9": {"Vzz_1e21_V_per_m2": 2.77, "asymmetry": 0.03, "isotope": "2H", "quadrupole_coupling_size_MHz": 0.191, "highest_NQR_line_MHz": 0.145}, "H10": {"Vzz_1e21_V_per_m2": 2.75, "asymmetry": 0.02, "isotope": "2H", "quadrupole_coupling_size_MHz": 0.19, "highest_NQR_line_MHz": 0.144}, "H11": {"Vzz_1e21_V_per_m2": 2.75, "asymmetry": 0.03, "isotope": "2H", "quadrupole_coupling_size_MHz": 0.19, "highest_NQR_line_MHz": 0.144}, "H12": {"Vzz_1e21_V_per_m2": 2.76, "asymmetry": 0.03, "isotope": "2H", "quadrupole_coupling_size_MHz": 0.191, "highest_NQR_line_MHz": 0.145}, "H13": {"Vzz_1e21_V_per_m2": 2.73, "asymmetry": 0.02, "isotope": "2H", "quadrupole_coupling_size_MHz": 0.188, "highest_NQR_line_MHz": 0.142}, "H14": {"Vzz_1e21_V_per_m2": 2.74, "asymmetry": 0.03, "isotope": "2H", "quadrupole_coupling_size_MHz": 0.19, "highest_NQR_line_MHz": 0.144}, "C1": {"Vzz_1e21_V_per_m2": 2.78, "asymmetry": 0.21}, "C2": {"Vzz_1e21_V_per_m2": -0.54, "asymmetry": 0.73}, "C3": {"Vzz_1e21_V_per_m2": 2.59, "asymmetry": 0.34}, "C4": {"Vzz_1e21_V_per_m2": 0.66, "asymmetry": 0.78}, "C5": {"Vzz_1e21_V_per_m2": 0.75, "asymmetry": 0.93}, "C6": {"Vzz_1e21_V_per_m2": -0.57, "asymmetry": 1.0}, "C7": {"Vzz_1e21_V_per_m2": -0.52, "asymmetry": 0.69}, "C8": {"Vzz_1e21_V_per_m2": -0.67, "asymmetry": 0.94}, "C9": {"Vzz_1e21_V_per_m2": -3.42, "asymmetry": 0.03}, "O1": {"Vzz_1e21_V_per_m2": 12.7, "asymmetry": 0.33, "isotope": "17O", "quadrupole_coupling_size_MHz": 7.85, "highest_NQR_line_MHz": 2.31}, "O2": {"Vzz_1e21_V_per_m2": 11.3, "asymmetry": 0.29, "isotope": "17O", "quadrupole_coupling_size_MHz": 6.99, "highest_NQR_line_MHz": 2.06}, "O3": {"Vzz_1e21_V_per_m2": 12.8, "asymmetry": 0.35, "isotope": "17O", "quadrupole_coupling_size_MHz": 7.94, "highest_NQR_line_MHz": 2.33}, "S": {"Vzz_1e21_V_per_m2": -2.06, "asymmetry": 0.53, "isotope": "33S", "quadrupole_coupling_size_MHz": 3.46, "highest_NQR_line_MHz": 1.81}, "F1": {"Vzz_1e21_V_per_m2": 27.5, "asymmetry": 0.03}, "F2": {"Vzz_1e21_V_per_m2": 27.5, "asymmetry": 0.02}, "F3": {"Vzz_1e21_V_per_m2": 27.5, "asymmetry": 0.02}}}, "structure": {"cell": {"a": 4.962, "b": 10.735, "c": 11.194, "alpha": 89.83, "beta": 78.53, "gamma": 82.31}, "sites": [["Cu", "2i", 0.1464, 0.1237, 0.4107], ["H", "2i", 0.0602, 0.6758, 0.0537], ["H", "2i", 0.0262, 0.4935, 0.1958], ["H", "2i", 0.1235, 0.8826, 0.9691], ["H", "2i", 0.1467, 0.6775, 0.6236], ["H", "2i", 0.1737, 0.6664, 0.8959], ["H", "2i", 0.2062, 0.8702, 0.7176], ["H", "2i", 0.1922, 0.0029, 0.1441], ["H", "2i", 0.2164, 0.1226, 0.9512], ["H", "2i", 0.2543, 0.4484, 0.9785], ["H", "2i", 0.3011, 0.3999, 0.3507], ["H", "2i", 0.3847, 0.4982, 0.1604], ["H", "2i", 0.3935, 0.1262, 0.1385], ["H", "2i", 0.4442, 0.3115, 0.0181], ["H", "2i", 0.4648, 0.2816, 0.2431], ["C", "2i", -0.0021, 0.1606, 0.2607], ["C", "2i", 0.0054, 0.3004, 0.0321], ["C", "2i", 0.0336, 0.2714, 0.3159], ["C", "2i", 0.0674, 0.1571, 0.0341], ["C", "2i", 0.1814, 0.1052, 0.1451], ["C", "2i", 0.2275, 0.4346, 0.1694], ["C", "2i", 0.2459, 0.3729, 0.0444], ["C", "2i", 0.2715, 0.345, 0.2733], ["C", "2i", 0.4068, 0.7315, 0.3071], ["O", "2i", 0.2517, 0.9392, 0.4408], ["O", "2i", 0.3351, 0.0695, 0.7222], ["O", "2i", 0.324, 0.1947, 0.5373], ["S", "2i", 0.484, 0.1331, 0.6227], ["F", "2i", 0.2691, 0.6625, 0.391], ["F", "2i", 0.2455, 0.7713, 0.2291], ["F", "2i", 0.3669, 0.3404, 0.7532]], "relaxed_in": "r²SCAN+rVV10", "starting_structure": "a measured one from the Crystallography Open Database"}, "ground_state": {"method": "r²SCAN+rVV10", "program": "dft", "energy_above_hull_meV_per_atom": 240, "magnetic_order": "none"}, "notes_on_the_results": {"notes": ["By Löwdin's projections, Cu's d orbitals hold 9.66 electrons, and dxy + dx²−y² − (dxz + dyz)/2 − dz² is +0.14, with z along the axis of Vzz. These counts move charge from anions to cations, so they compare only between sites with like neighbours, and to about 0.03 electron. A positive imbalance makes Vzz more positive, but uneven p orbitals, which aren't counted, often outweigh it.", "Where the asymmetry is near 1, Vzz's sign and axis say little.", "The remaining notes are on the crystal's structure and ground state.", "Its volume ends 6% smaller than in the measured structure from which it began. The calculation leaves out thermal and zero-point expansion."]}, "run_times": {"this_property": ["r²SCAN+rVV10 single point with electric field gradients (62 atoms, 84 k-points): 44 s on 16 vCPUs (AMD EPYC).", "r²SCAN+rVV10 single point (62 atoms, 84 k-points): 53 s on 16 vCPUs (AMD EPYC).", "Together these used 26 vCPU-minutes."]}}